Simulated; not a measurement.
{"formula": "NbNi4Zn5", "space_group": "P4/mmm", "property": "Bader charges", "method": {"name": "r²SCAN, with Bader's analysis of the density", "program": "our DFT code", "known_error": "In our tests on over 100 crystals, our DFT code's and VASP's mean charges of an element differed by 0.01 e in the median, and by about 0.3 e at most, in perchlorates, where our DFT code's match a calculation with all the electrons."}, "notes": ["Sites are numbered by element in the order of the structure's list, and are given only where an element's atoms differ by 0.05 e or more.", "A Bader charge is not an oxidation state: in a salt it's usually smaller, and in an alloy it also counts how the atoms share the space.", "Our own script averages the atoms' charges, and gives any maximum of the density on a bond between two like atoms of a non-metal or metalloid to those atoms.", "Electrons between the atoms, as in an electride, count as an atom's unless the density has a maximum there."], "values": {"mean_charges_e": {"Nb": 0.6, "Ni": -0.25, "Zn": 0.08}, "charges_of_unlike_sites_e": {"Zn1": 0.23, "Zn2": -0.16, "Zn3": 0.23}, "mean_basin_volumes_Å3": {"Nb": 15.9, "Ni": 12.2, "Zn": 11.9}}, "structure": {"cell": {"a": 2.827, "c": 15.545}, "sites": [["Nb", "1a", 0, 0, 0], ["Ni", "2g", 0, 0, 0.2205], ["Ni", "2g", 0, 0, 0.4065], ["Zn", "1d", 0.5, 0.5, 0.5], ["Zn", "2h", 0.5, 0.5, 0.1264], ["Zn", "2h", 0.5, 0.5, 0.3129]], "relaxed_in": "r²SCAN", "starting_structure": "a calculated one from the Alexandria database"}, "ground_state": {"method": "r²SCAN", "program": "our DFT code", "energy_above_hull_meV_per_atom": 42, "magnetic_order": "none", "kind_of_order_is_decided_in_this_method": false}, "run_times": {"this_property": ["Our DFT code, r²SCAN single point with Bader charges (10 atoms, 676 k-points): 40 s on 4 vCPUs (AMD EPYC)."]}}